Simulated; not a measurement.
{"formula": "V5MnSi2", "space_group": "P-4m2", "property": "magnetic moments under pressure", "method": {"name": "r²SCAN, from cells of slightly less and more volume with the shape and atoms relaxed, at 0 K", "program": "dft", "known_error": "In our tests of r²SCAN on three strongly magnetic metals, the net moment's fall with pressure was within 12% of the measured one in two of them, but three times too small in YFe₂, and in 29 crystals whose d ln m/d ln V was 1 or more, another meta-GGA found no magnetic order in half, and typically differed by a factor of two in the rest."}, "notes": ["The remaining notes are on the crystal's structure and ground state.", "r²SCAN can give a metal moments that are too large, or that the real one lacks, and can choose the wrong order."], "caution": "The crystal's structure or ground state is in some doubt; see the notes after the results.", "structure": {"cell": {"a": 4.628, "c": 4.64}, "sites": [["V", "1a", 0, 0, 0], ["V", "4k", 0.2514, 0.5, 0.25], ["Mn", "1d", 0, 0, 0.5], ["Si", "2g", 0, 0.5, 0.7524]], "relaxed_in": "r²SCAN", "starting_structure": "a guess, made by putting other elements into another crystal's structure, and relaxing or resizing it with learned potentials"}, "values": {"log_moment_slope_with_log_volume": 9.55, "hydrostatic_bulk_modulus_GPa": 175}, "ground_state": {"method": "r²SCAN", "program": "dft", "energy_above_hull_meV_per_atom": 0, "magnetic_order": "antiferromagnetic", "kind_of_order_is_decided_in_this_method": false}, "notes_on_the_results": {"notes": ["With 2% less and more volume (steps of 0.02 in ln V), and the shape and atoms relaxed, in the same magnetic order, the pressure changes by +3.65 and −3.35 GPa, which is a bulk modulus of 175 GPa. Each 1% of volume changes a by 0.36% and c by 0.29%.", "The integral of the spin density's size, which is 0.38 μB per atom, changes by −20.65% when squeezed and by +17.57% when stretched, so d ln m/d ln V is 9.55.", "The remaining notes are on the crystal's structure and ground state.", "The magnetic order is undecided, since the lowest states are too close to rank with confidence."]}, "run_times": {"this_property": ["r²SCAN relaxation in a fixed cell, 5 runs (16 atoms, 432 k-points, spin-polarised): from 32 s (1 step) to 80 s (4 steps) on 16 vCPUs (AMD EPYC), summing to 4.5 min."]}}